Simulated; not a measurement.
{"formula": "C6H20CuN4O6", "space_group": "P-1", "property": "effective masses", "method": {"name": "r²SCAN+rVV10 without spin–orbit coupling or phonons, as the bare bands' conductivity masses, averaged over each edge's carriers at 300 K", "program": "The DFT code and BoltzTraP2 26.3.1"}, "notes": ["A carrier's mass is the harmonic mean over directions.", "The distance to the next band is the least at one k-point, among the states within 0.1 eV of the edge.", "A density-of-states mass is that of one band with both spins which would hold as many carriers.", "The moments are held in their order, which a real crystal may have lost at 300 K. Another order, even of nearly the same energy, can halve or double a heavy mass.", "Values are capped at 50 mₑ. A heavier mass is only rough, and the interpolation's noise can make it far too light.", "Coordinates of k are in the reciprocal axes of the conventional cell.", "The remaining notes are on the crystal's structure and ground state.", "Without a U, the gap in r²SCAN+rVV10 of a compound with moments on an open d shell can be several times too narrow.", "r²SCAN+rVV10 can choose the wrong magnetic order, or give one to a crystal that really has none."], "caution": "Some of these results are doubtful; see the notes after them.", "structure": {"cell": {"a": 6.324, "b": 6.547, "c": 7.912, "alpha": 90.66, "beta": 107.45, "gamma": 108.13}, "sites": [["N", "2i", 0.1542, 0.3211, 0.0511], ["N", "2i", 0.2665, 0.9877, 0.2152], ["H", "2i", 0.0617, 0.3774, 0.1154], ["H", "2i", 0.1515, 0.3953, 0.9374], ["H", "2i", 0.1826, 0.8652, 0.7364], ["H", "2i", 0.176, 0.0957, 0.7082], ["H", "2i", 0.1976, 0.8835, 0.295], ["H", "2i", 0.2731, 0.2343, 0.389], ["H", "2i", 0.3893, 0.94, 0.1812], ["H", "2i", 0.4749, 0.5331, 0.2353], ["H", "2i", 0.4432, 0.7735, 0.5967], ["H", "2i", 0.5014, 0.3348, 0.0964], ["Cu", "1a", 0, 0, 0], ["C", "2i", 0.0264, 0.441, 0.5853], ["C", "2i", 0.3818, 0.208, 0.312], ["C", "2i", 0.3946, 0.3649, 0.173], ["O", "2i", -0.0087, 0.754, 0.4376], ["O", "2i", 0.0821, 0.5518, 0.7325], ["O", "2i", 0.2531, 0.0141, 0.7943]], "relaxed_in": "r²SCAN+rVV10", "starting_structure": "a measured one from the Crystallography Open Database"}, "values": {"electron_mass_mₑ": "over 50", "electron_masses_by_direction_mₑ": {"at 27° from [111]": "over 50", "at 13° from [1−11]": "over 50", "at 9° from [10−1]": "over 50"}, "electron_density_of_states_mass_mₑ": 12, "effective_density_of_conduction_states_at_300_K_per_cm3": 1e+21, "conduction_bottom_at": "zone-boundary point k = (0, 0, 0.5)", "distance_to_the_next_conduction_band_of_its_spin_eV": 1.01, "distance_to_the_conduction_bottom_of_the_other_spin_eV": 1.04, "hole_mass_mₑ": "over 50", "hole_masses_by_direction_mₑ": {"at 7° from [101]": 33, "at 5° from the normal to the ac plane": "over 50", "at 8° from [10−1]": "over 50"}, "hole_density_of_states_mass_mₑ": 16, "effective_density_of_valence_states_at_300_K_per_cm3": 1.6e+21, "valence_top_at": "zone-boundary point k = (−0.5, 0.5, 0.5)", "distance_to_the_next_valence_band_of_its_spin_eV": 0.97, "distance_to_the_valence_top_of_the_other_spin_eV": 0.47}, "ground_state": {"method": "r²SCAN+rVV10", "program": "dft", "energy_above_hull_meV_per_atom": 100, "magnetic_order": "ferromagnetic", "kind_of_order_is_decided_in_this_method": false}, "notes_on_the_results": {"notes": ["Electrons, whose edge lies at the zone-boundary point k = (0, 0, 0.5): 54 mₑ at 27° from [111], 91 at 13° from [1−11] and 180 at 9° from [10−1], with a harmonic mean of 85. Their density-of-states mass, that of one band with both spins which would hold as many carriers as all their valleys do, is 12.0 mₑ. At the edge's own wavevector, the next band of its spin lies 1.09 eV higher. Among the states within 0.1 eV of the edge, that vertical distance falls to about 1.01 eV. The other spin's edge lies about 1.04 eV higher.", "Holes, whose edge lies at the zone-boundary point k = (−0.5, 0.5, 0.5): 32.8 mₑ at 7° from [101], 55 at 5° from the normal to the ac plane and 160 at 8° from [10−1], with a harmonic mean of 55. Their density-of-states mass, that of one band with both spins which would hold as many carriers as all their valleys do, is 15.6 mₑ. At the edge's own wavevector, the next band of its spin lies 1.09 eV lower. Among the states within 0.1 eV of the edge, that vertical distance falls to about 0.97 eV. The other spin's edge lies about 0.47 eV lower.", "The gap of these bands, 1.82 eV, is well under HSE06's, 4.04, but HSE06 can overstate the gaps of such compounds, so either may be the nearer.", "The remaining notes are on the crystal's structure and ground state.", "Its volume ends 5% smaller than in the measured structure from which it began. The calculation leaves out thermal and zero-point expansion.", "The magnetic order is undecided, since the lowest states are too close to rank with confidence."], "on_the_method": {"known_error": "We have no test on magnets or on crystals of molecules or on bands as narrow as its electrons' and holes', whose masses depend strongly on the functional, and whose real carriers often hop as small polarons."}}, "run_times": {"this_property": ["r²SCAN+rVV10 single point with band energies, 5 runs (37 atoms, 144 k-points, spin-polarised): from 21 s (bands at 1 k-point) to 67 s (bands at 320 k-points) on 16 vCPUs (AMD EPYC), summing to 3.4 min.", "BoltzTraP2, band interpolation and Boltzmann transport (37 atoms, 3 bands, 100 irreducible k-points): 3 s on 4 vCPUs (AMD EPYC).", "Together these used 54 vCPU-minutes."]}}